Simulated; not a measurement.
{"formula": "TlSnCl3", "space_group": "R-3", "property": "relaxed structure and formation energy", "method": {"name": "r²SCAN+rVV10", "program": "our DFT code"}, "notes": ["The values with spin–orbit coupling rest on a further run, with no atom moved. All the others leave it out. In our tests on six compounds, our DFT code and VASP differed by 0.01 eV per atom on average in the coupling's effect on the formation energy.", "The hull is built from a list of measured and predicted phases of these elements, in the same method. Most of those were relaxed by a learned potential and then loosely by DFT, which in a few left the potential's cell as it was.", "Without spin–orbit coupling, which lowers free atoms of Tl, Pb, Bi and Po, the cohesive energy is too high.", "The formation energy is relative to hcp Tl, grey Sn and Cl₂ molecules.", "Without spin–orbit coupling, the gap in r²SCAN+rVV10 of a halide of Tl or Pb is typically about 10% too narrow.", "With spin–orbit coupling a gap in r²SCAN+rVV10 is usually too narrow, so it needn't be nearer the real one than the gap without."], "caution": "Some of these results are doubtful; see the notes after them.", "values": {"formation_energy_eV_per_atom": -1.201, "energy_above_hull_meV_per_atom": 34, "cohesive_energy_eV_per_atom": 3.15, "band_gap_eV": 3.65, "gap_is_direct": false, "least_direct_gap_eV": 3.83, "density_g_per_cm3": 4.56, "volume_Å3_per_atom": 31.27, "magnetic_order": "none", "formation_energy_with_spin_orbit_eV_per_atom": -1.16, "band_gap_with_spin_orbit_eV": 3.45, "least_direct_gap_with_spin_orbit_eV": 3.56, "dimensions_of_bonding": 3, "is_polar": false, "nearest_neighbours_Å": {"Sn–Cl": 2.59, "Tl–Cl": 3.14}, "neighbours": {"Tl": "6 Cl at 3.14 Å and 1 Tl at 3.57 Å", "Sn": "6 Cl (3 at 2.59 and 3 at 3.27 Å) [SnCl₃ trigonal pyramid]", "Cl": "2 Sn at 2.59 and 3.27 Å and 2 Tl at 3.14 Å"}, "shortest_distances_of_other_pairs_Å": {"Tl–Sn": 3.99}, "lowest_mixture_of_other_formulas": [{"formula": "TlSn2Cl5", "space_group": "I4/mcm", "share_of_atoms": 0.64, "formation_energy_eV_per_atom": -1.239, "structure_is_by_analogy": true}, {"formula": "Tl3SnCl5", "space_group": "P4_1", "share_of_atoms": 0.36, "formation_energy_eV_per_atom": -1.229, "structure_is_by_analogy": true}], "energy_above_that_mixture_meV_per_atom": 34}, "structure": {"cell": {"a": 8.172, "c": 16.218}, "sites": [["Tl", "6c", 0, 0, 0.11], ["Sn", "6c", 0, 0, 0.3559], ["Cl", "18f", -0.0056, 0.2466, 0.2575]], "relaxed_in": "r²SCAN+rVV10", "before_relaxation": {"source": "a calculated one, made by putting other elements into a structure from the Materials Project or the Crystallography Open Database and relaxing it with the learned potential PET-OMat", "space_group": "R-3", "cell": {"a": 8.034, "c": 20.294}, "sites": [["Tl", "6c", 0, 0, 0.1343], ["Sn", "6c", 0, 0, 0.3352], ["Cl", "18f", 0.0033, 0.2649, 0.2579]]}}, "notes_on_the_results": {"notes": ["DFT reaches this structure both by itself and after a learned potential has taken the relaxation's first steps. No distortion of lower symmetry was looked for, except any that an order of spins or orbitals brings, so the crystal may be unstable against one.", "The crystal's relaxation moved far from the starting structure.", "Through its 6 Cl, Tl shares a face with 1 Sn, edges with 3 Tl, and corners with 9 Sn. Through its 6 Cl, Sn shares a face with 1 Tl, edges with 3 Sn, and corners with 9 Tl.", "The crystal's strongest bonds, judged by their lengths, formed layers before its relaxation, and now form a three-dimensional network. A bond that joins them, Tl–Tl, has shortened from 5.45 to 3.57 Å.", "Another structure of this formula, one built by analogy with a form of CsSnCl₃, in space group P2_1/c, lies 24 meV per atom below the crystal. That structure has a formation energy of −1.225 eV per atom and 29.3 Å³ per atom, and is listed with 20 atoms in its primitive cell. On its own mesh of k-points, that structure's gap is 3.1 eV in r²SCAN+rVV10.", "No moments survive from a start with parallel spins.", "The band gap is indirect, from Γ to a point near k = (0.05, 0.57, 0.51). The least direct gap lies at the zone-boundary point k = (0, 0, 1.5). Here k is in the reciprocal axes of the conventional cell."], "on_the_method": {"known_error": "On compounds with a large volume per atom in our tests, it missed measured formation enthalpies by 0.06 eV per atom and volumes by 1.7% on average. Its competing phases and elements may have used any of our builds. Put on one zero, their energies agreed within 0.13 meV per atom in nine of ten, but about one magnetic run in fifty ended in another state."}}, "run_times": {"relaxation_and_ground_state": ["The learned potential PET-MAD, first guess at the structure, which DFT may not use (10 atoms): 12 s on 4 vCPUs (AMD EPYC).", "Our DFT code, r²SCAN+rVV10 single point, 3 runs (10 atoms, 3×3×3 k-mesh): from 7 s to 12 s (spin-polarised) on 4 vCPUs (AMD EPYC), summing to 28 s.", "Our DFT code, r²SCAN+rVV10 relaxation, 3 runs (10 atoms): from 9 s (16 k-points, 7 steps) to 17 s (3×3×3 k-mesh, 7 steps) on 4 vCPUs (AMD EPYC), summing to 36 s.", "Our DFT code, r²SCAN+rVV10 relaxation (10 atoms, 162 k-points, 2 steps): 7 s on 16 vCPUs (AMD EPYC).", "Our DFT code, r²SCAN+rVV10 single point with band energies (10 atoms, 50 k-points, bands at 47 k-points): 5 s on 16 vCPUs (AMD EPYC).", "Our DFT code, r²SCAN+rVV10 single point with band energies, 2 runs (10 atoms, 50 k-points): 10 s (bands at 15 k-points) and 12 s (bands at 21 k-points) on 4 vCPUs (AMD EPYC).", "Our DFT code, r²SCAN+rVV10+SOC single point with band energies, 2 runs (10 atoms, 3×3×3 k-mesh): 6 s (bands at 9 k-points) and 7 s (with a search for the band edges over many further k-points) on 16 vCPUs (AMD EPYC).", "Together these used 13 vCPU-minutes."]}}